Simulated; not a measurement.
{"formula": "Fr2KCu2Cl6", "space_group": "C2/m", "property": "magnetic ground state among collinear orders", "method": {"name": "r²SCAN+rVV10", "program": "dft", "known_error": "On oxides and halides that come out as metals without a U in our tests, it told rightly whether a magnet has a net moment or is an antiferromagnet in 25 of 44, and gave moments to 32 of 38 that have no magnetic order."}, "notes": ["The moments are spins alone, and a site's is that within a sphere whose radius is about 0.4 of its atom's shortest bond.", "A label such as Cl2 counts that element's sites, in the structure's order.", "The values with spin–orbit coupling rest on a further run, with no atom moved and the spins started along c. All the others leave it out.", "Nearly all the compounds of Fr from which the hull is built are copies of like elements' compounds, so a missing competing phase is likelier than usual.", "r²SCAN binds monovalent Cu in halides too weakly against divalent Cu and the metal, by 0.3 to 0.5 eV for each Cu atom in our tests against measurement. So it makes the real CuCl, CuBr and CuI unstable, and halides with less Cu too stable.", "Without a U, r²SCAN+rVV10 can turn an insulating oxide or halide with moments into a metal.", "r²SCAN+rVV10 can give a metal moments that are too large, or that the real one lacks, and can choose the wrong order."], "caution": "Some of these results are doubtful; see the notes after them.", "values": {"magnetic_order": "ferromagnetic", "kind_of_order_is_decided_in_this_method": false, "net_moment_μB_per_formula_unit": 1.0, "magnetisation_T": 0.033, "site_moments_μB": {"Cu": 0.34, "Cl2": 0.04}, "spin_polarisation_at_fermi_level_percent": -100, "whole_band_gap_of_the_insulating_spin_eV": 4.06, "with_spin_orbit": {"sizes_of_spin_moments_μB": {"Cu": 0.34}, "net_spin_moment_μB_per_formula_unit": 1.0}, "without_it_on_the_same_k_points": {"sizes_of_spin_moments_μB": {"Cu": 0.34}, "net_spin_moment_μB_per_formula_unit": 1.0}, "list_of_orders": [{"order": "parallel spins", "energy_meV_per_magnetic_atom": 0}, {"order": "spins opposed in none of the Cu–Cu pairs at 2.82 Å, all at 5.74 Å and all at 6.33 Å", "energy_meV_per_magnetic_atom": 0.3}, {"order": "spins opposed in none of the Cu–Cu pairs at 2.82 Å, none at 5.74 Å and all at 6.33 Å", "energy_meV_per_magnetic_atom": 0.6}, {"order": "spins opposed in none of the Cu–Cu pairs at 2.82 Å, all at 5.74 Å and none at 6.33 Å", "energy_meV_per_magnetic_atom": 0.8}, {"order": "spins opposed in all of the Cu–Cu pairs at 2.82 Å, none at 5.74 Å and none at 6.33 Å", "energy_meV_per_magnetic_atom": 2.5}]}, "structure": {"cell": {"a": 13.26, "b": 7.385, "c": 8.044, "beta": 117.91}, "sites": [["Fr", "4i", 0.2239, 0, 0.7121], ["K", "2a", 0, 0, 0], ["Cu", "4i", 0.4424, 0, 0.302], ["Cl", "4i", 0.2579, 0, 0.1975], ["Cl", "8j", 0.0428, 0.26, 0.3134]], "relaxed_in": "r²SCAN+rVV10", "starting_structure": "a guess, made by putting other elements into another crystal's structure, with its cell estimated from like compounds, by learned potentials and a fit to DFT's volumes"}, "ground_state": {"method": "r²SCAN+rVV10", "program": "dft", "energy_above_hull_meV_per_atom": 40}, "notes_on_the_results": {"notes": ["By their coarse meshes of k-points, the list's energies can be several meV off.", "The polarisation is averaged over about 0.1 eV, and is negative since it favours the minority spin.", "The crystal's relaxation moved far from the starting structure.", "The magnetic order is undecided, since the lowest states are too close to rank with confidence. One of them has opposed spins and no net moment, and the values are for another.", "This is the lowest state found from 19 collinear starts. The list's distances and energies, per Cu, are from rougher runs with fewer k-points, on the structure relaxed from parallel spins. With the full k-points, and relaxed only where that promised a gain, the best other state lies 0.2 meV per Cu higher. The list leaves out further states, from +2.6 up.", "The ground state's Fermi level lies about 0.2 eV above a gap of about 0.5 eV, with 1 electron between them for every 11 atoms, and about 0.2 eV below a gap of about 3.2 eV, with 1 hole between them for every 11 atoms. It is a half-metal, with its gap in the majority spin."]}}